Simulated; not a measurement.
{"formula": "TmAs", "space_group": "Fm-3m", "property": "relaxed structure and formation energy", "method": {"name": "r²SCAN", "program": "our DFT code", "known_error": "On compounds of trivalent lanthanides with 4f in the core in our tests, it missed measured volumes by 1.5% and five formation enthalpies by 0.1 eV per atom on average. Its competing phases and elements may have used any of our builds. Put on one zero, their energies agreed within 0.13 meV per atom in nine of ten, but about one magnetic run in fifty ended in another state."}, "notes": ["A learned potential took the relaxation's first steps, and DFT finished it. No distortion of lower symmetry was looked for, except any that an order of spins or orbitals brings, so the crystal may be unstable against one.", "The hull is built from a list of measured and predicted phases of these elements, in the same method. Most of those were relaxed by a learned potential and then loosely by DFT, which in a few left the potential's cell as it was.", "The states at the Fermi level are averaged over about 0.1 eV.", "Our list of phases has no other structure of this formula, so none was compared.", "Tm is calculated as trivalent, with its 4f electrons held in the core, so their moment and levels are left out. Its PAW file is pslibrary's, regenerated with an added f projector that was set by agreement with VASP."], "values": {"formation_energy_eV_per_atom": -1.777, "energy_above_hull_meV_per_atom": 0, "band_gap_eV": 0.0, "states_at_fermi_level_per_eV_per_atom": 0.08, "unenhanced_sommerfeld_coefficient_mJ_per_K2_per_mol_of_atoms": 0.19, "density_g_per_cm3": 8.66, "volume_Å3_per_atom": 23.38, "magnetic_order_without_4f_moments": "none", "dimensions_of_bonding": 3, "is_polar": false, "nearest_neighbours_Å": {"Tm–As": 2.86}, "neighbours": {"Tm": "6 As at 2.86 Å [TmAs₆ octahedron]", "As": "6 Tm at 2.86 Å"}, "lowest_mixture_of_other_formulas": [{"formula": "Tm4As3", "space_group": "I-43d", "share_of_atoms": 0.7, "formation_energy_eV_per_atom": -1.389, "structure_is_by_analogy": true}, {"formula": "TmAs2", "space_group": "P2_1/c", "share_of_atoms": 0.3, "formation_energy_eV_per_atom": -1.085, "structure_is_by_analogy": true}], "energy_above_that_mixture_meV_per_atom": -479}, "measured": ["Measured at an unlisted temperature: a = 5.711 Å (Wyckoff, Crystal Structures, volume 1, 1963; COD 9008750). The relaxed volume is 0.4% larger.", "Measurements find no magnetic order, at 4.2 K, by magnetic susceptibility (Guertin et al., Physical Review B, 1975). The calculation holds the 4f electrons of Tm in the core, and so leaves out their moments.", "Measured: formation enthalpy -1.58 eV/atom (NaCl structure).", "Measured: formation enthalpy -72.8 kcal/mol, or -1.58 eV/atom (NaCl structure).", "Measured: volume 23.28 Å³/atom (diffraction)."], "structure": {"cell": {"a": 5.719}, "sites": [["Tm", "4a", 0, 0, 0], ["As", "4b", 0.5, 0.5, 0.5]], "relaxed_in": "r²SCAN", "before_relaxation": {"source": "a measured one from the Crystallography Open Database", "space_group": "Fm-3m", "cell": {"a": 5.711}, "sites": [["Tm", "4a", 0, 0, 0], ["As", "4b", 0.5, 0.5, 0.5]]}}, "notes_on_the_results": {"notes": ["Through its 6 As, Tm shares edges with 12 Tm, and corners with 6 Tm (Tm–As–Tm 180°).", "The formation energy is relative to hcp Tm (with weak ferromagnetic 5d moments in r²SCAN; another order or stacking of that metal may lie slightly lower) and black As (not its usual form).", "The relaxed crystal is itself among the listed phases, one from the Materials Project, and the Materials Project or the COD lists a sample in its space group.", "Formation energies here have false steps from one lanthanide to the next. The energy above the hull mostly cancels these steps. These calculations overstate the lanthanides' contraction.", "No lower state came from starting with parallel spins.", "Its electrons could fill whole bands, but these overlap the next by at least 0.71 eV.", "In r²SCAN the crystal came out without moments, but a metal with much Tm can have a lower state with weak 5d moments, as the element has. Its formation energy, and any height above the hull, would then be slightly too high."]}, "run_times": {"relaxation_and_ground_state": ["Our DFT code, r²SCAN single point, 4 runs (2 atoms): from 5 s (6×6×6 k-mesh, spin-polarised) to 6 s (11×11×11 k-mesh, spin-polarised, light settings) on 4 vCPUs, summing to 21 s.", "Our DFT code, r²SCAN relaxation, 2 runs (2 atoms): 4 s (2,000 k-points, 2 steps) and 10 s (17×17×17 k-mesh, 4 steps) on 4 vCPUs.", "Our DFT code, r²SCAN single point with band energies (2 atoms, 1,024 k-points, bands at 145 k-points): 6 s on 4 vCPUs (AMD EPYC).", "Together these used 2.7 vCPU-minutes."]}}